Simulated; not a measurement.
{"material": "amorphous B₆₈N₂₄Si₈ at 2.803 g/cm³", "family": "covalent amorphous films", "design": {"base": "B", "second": "N", "second_percent": 24, "third": "Si", "third_percent": 8, "fourth": null, "fourth_percent": 0, "packing": 98}, "nominal_atomic_percent": {"B": 68.0, "N": 24.0, "Si": 8.0}, "method": "One cell of this glass, which learned potentials quenched from the melt and DFT then relaxed. One cell's values scatter about the glass's. Springs hindered gas molecules from forming while it was hot, and where there is Si they also hinder any O from bonding to C or H. The density is an input. So fast a quench leaves far more dangling bonds than a real film has, and the composition may really crystallise or unmix. VASP then calculated the cells in r²SCAN+rVV10 at one k-point, without spin. A cell counts as relaxed if no force is over 0.15 eV/Å. A learned potential proposes how the ions follow a strain or a field, and directions in which it slides are pinned. That can leave one cell's modulus a fifth too high. The moduli are Voigt's averages, an upper bound. Neighbours are counted within 0.4 Å of the sum of their covalent radii but not across four-membered rings, and their means are over the atoms other than hydrogen. The mean bond length averages each kind of bond's median, and leaves out bonds to hydrogen. The formation energy is from the elements' crystals and molecules, whose runs had their own cutoff and k-meshes, with no correction. The electrons' responses are plain r²SCAN's. The spectrum is of independent electrons on a finer mesh, with the empty bands raised by HSE06's shift. The index is at 633 nm, from ε∞ in a finite field, with that spectrum's dispersion. A defect's absorption can pull a cell's index below √ε∞.", "check_against_measurements": {"summary": "Against measurements on deposited films, at their measured densities, this method's mean error, and its root-mean-square error in a change, were: Young's modulus 15% high and 31% (9 cases, and 4 with no value); index 31% high and 76% (10 cases, and 7 with no value); dielectric constant κ 4% low and 23% (13 cases, and 1 with no value). Over amorphous materials of all sorts, they were 1% high and 2% for 50 bond lengths, and 1% high and 13% for 53 coordination numbers. The index did no better than predicting no change. No formation energy or thermal conductivity was compared.", "properties": {"Young's modulus": {"bar": "missed, with an error in a change of 31%, against a bar of 22% and 143% for predicting no change", "least_change_taken_as_resolved": "37%"}, "dielectric constant κ": {"bar": "missed, with an error in a change of 23%, against a bar of 15% and 40% for predicting no change", "least_change_taken_as_resolved": "27%"}, "mean bond length": {"bar": "missed, with an error in a change of 2.7% among films, against a bar of 2% and 22% for predicting no change", "least_change_taken_as_resolved": "4%"}, "mean coordination number": {"bar": "missed, with an error in a change of 13% (15% among films), against a bar of 10% and 69% for predicting no change", "least_change_taken_as_resolved": "17%"}}, "failed": {"refractive index": "an error in a change of 76%, against a bar of 3.5% and 18% for predicting no change"}}, "atoms_in_the_cell": {"B": 68, "N": 24, "Si": 8}, "density_g_per_cm3": 2.803, "youngs_modulus_gpa": 433.889, "mean_coordination": 4.68, "mean_bond_length_angstrom": 1.728, "formation_energy_ev_per_atom": -0.255, "pressure_gpa": 5.092, "bulk_modulus_gpa": 244.018, "shear_modulus_gpa": 180.239, "failures": [], "structure_from_the_learned_potential": {"cubic_cell_side_angstrom": 9.157, "positions_angstrom": {"B": [[7.715, 2.045, 0.195], [2.142, 4.205, 1.366], [3.081, 1.82, 6.679], [6.024, 5.62, 0.041], [7.862, 0.14, 1.919], [5.111, 7.997, 0.62], [3.243, 5.337, 7.803], [3.566, 7.025, 3.017], [7.533, 3.905, 7.519], [3.553, 8.46, 1.936], [4.391, 4.057, 8.154], [3.712, 1.077, 1.973], [4.479, 4.802, 6.577], [1.574, 4.793, 8.37], [5.122, 0.382, 2.516], [6.011, 8.737, 3.687], [3.577, 6.828, 4.821], [4.66, 2.576, 4.347], [1.972, 7.617, 2.495], [0.375, 2.848, 6.565], [2.957, 7.038, 7.331], [2.104, 3.623, 2.913], [8.431, 4.635, 0.729], [5.061, 5.958, 2.461], [2.056, 1.21, 4.539], [8.23, 6.385, 8.031], [5.93, 7.21, 7.37], [3.108, 4.151, 9.124], [5.603, 2.877, 8.243], [3.777, 6.687, 8.804], [7.936, 5.102, 3.216], [7.946, 3.278, 4.999], [5.924, 4.513, 7.721], [2.009, 7.114, 4.148], [5.947, 8.912, 5.39], [4.723, 1.853, 5.994], [1.845, 5.742, 6.856], [5.083, 7.745, 2.399], [0.542, 3.303, 8.239], [1.476, 2.641, 1.735], [7.667, 8.715, 8.689], [7.864, 6.882, 1.341], [3.569, 4.951, 5.021], [4.962, 4.935, 3.754], [5.964, 5.764, 6.418], [2.517, 1.27, 8.248], [8.106, 8.214, 6.244], [1.135, 7.03, 1.153], [7.829, 0.853, 4.398], [1.899, 2.896, 0.061], [3.558, 1.351, 3.642], [7.726, 5.695, 5.666], [0.925, 5.38, 0.772], [0.547, 4.572, 7.02], [7.253, 1.481, 6.844], [4.92, 5.855, 5.18], [1.85, 2.595, 5.634], [1.997, 5.74, 5.126], [4.968, 0.894, 4.486], [3.633, 3.243, 5.761], [2.055, 4.298, 4.349], [3.494, 0.481, 5.424], [5.336, 1.197, 0.989], [5.277, 0.364, 7.712], [2.782, 2.752, 4.221], [7.932, 7.454, 3.837], [2.579, 1.525, 0.838], [3.762, 7.992, 6.133]], "N": [[1.166, 8.059, 0.105], [7.948, 0.985, 8.224], [5.5, 5.145, 1.333], [8.306, 5.187, 7.038], [8.044, 7.114, 5.214], [7.897, 4.662, 4.583], [7.92, 6.487, 2.772], [5.282, 0.151, 9.117], [7.863, 4.07, 2.12], [7.721, 8.277, 0.925], [8.101, 1.46, 1.513], [7.875, 2.845, 6.414], [8.292, 3.426, 8.852], [7.675, 8.914, 3.391], [8.194, 2.178, 4.076], [7.36, 0.381, 5.75], [7.635, 5.888, 0.24], [5.697, 1.712, 7.19], [5.319, 3.544, 3.458], [5.299, 6.895, 8.78], [7.444, 7.712, 7.596], [0.458, 8.654, 6.634], [6.047, 2.456, 0.526], [5.229, 8.41, 6.674]], "Si": [[2.781, 8.614, 9.078], [6.066, 3.662, 1.899], [0.651, 1.132, 7.605], [8.832, 2.621, 2.512], [0.838, 7.258, 7.79], [1.813, 0.537, 2.499], [1.646, 8.636, 5.298], [2.914, 5.944, 1.351]]}}, "structure_relaxed_by_dft": {"cubic_cell_side_angstrom": 9.157, "positions_angstrom": {"B": [[7.702, 2.061, 0.182], [2.098, 4.218, 1.348], [3.096, 1.832, 6.713], [5.957, 5.614, 0.064], [7.798, 0.151, 1.912], [5.092, 8.015, 0.659], [3.201, 5.301, 7.808], [3.597, 7.035, 3.054], [7.508, 3.913, 7.471], [3.64, 8.48, 1.936], [4.402, 4.144, 8.194], [3.745, 1.113, 1.945], [4.383, 4.716, 6.554], [1.521, 4.816, 8.344], [5.116, 0.467, 2.594], [5.961, 8.686, 3.756], [3.58, 6.883, 4.857], [4.704, 2.579, 4.394], [2.028, 7.631, 2.463], [0.37, 2.831, 6.531], [2.927, 6.982, 7.305], [2.136, 3.592, 2.892], [8.42, 4.655, 0.692], [5.046, 5.98, 2.516], [2.083, 1.135, 4.427], [8.204, 6.389, 8.017], [5.91, 7.232, 7.39], [3.044, 4.12, 9.077], [5.599, 2.865, 8.295], [3.736, 6.701, 8.813], [7.964, 5.111, 3.17], [7.991, 3.261, 4.983], [5.884, 4.485, 7.689], [2.07, 7.1, 4.11], [5.925, 8.912, 5.44], [4.726, 1.864, 6.042], [1.839, 5.7, 6.797], [5.108, 7.744, 2.447], [0.522, 3.311, 8.228], [1.443, 2.69, 1.748], [7.6, 8.728, 8.682], [7.758, 6.887, 1.32], [3.588, 4.913, 4.971], [4.994, 4.899, 3.793], [5.754, 5.777, 6.515], [2.504, 1.339, 8.285], [8.137, 8.212, 6.24], [1.168, 7.032, 1.132], [7.82, 0.831, 4.403], [1.848, 2.867, 0.061], [3.651, 1.385, 3.627], [8.078, 5.706, 5.552], [0.892, 5.405, 0.731], [0.554, 4.524, 6.981], [7.251, 1.469, 6.853], [4.882, 5.864, 5.201], [1.799, 2.359, 5.661], [2.026, 5.752, 5.096], [5.001, 0.888, 4.522], [3.676, 3.203, 5.749], [2.221, 4.502, 4.103], [3.508, 0.509, 5.407], [5.353, 1.202, 1.071], [5.251, 0.379, 7.778], [2.791, 2.766, 4.237], [7.937, 7.474, 3.802], [2.468, 1.512, 0.924], [3.738, 8.027, 6.192]], "N": [[1.139, 8.072, 0.108], [7.947, 0.988, 8.211], [5.46, 5.137, 1.358], [8.279, 5.21, 6.981], [8.115, 7.11, 5.188], [8.033, 4.665, 4.546], [7.922, 6.49, 2.745], [5.347, 0.155, 0.008], [7.856, 4.081, 2.097], [7.683, 8.273, 0.919], [8.103, 1.459, 1.486], [7.846, 2.838, 6.398], [8.264, 3.449, 8.813], [7.695, 8.917, 3.389], [8.181, 2.164, 4.066], [7.367, 0.358, 5.766], [7.56, 5.879, 0.211], [5.699, 1.717, 7.249], [5.404, 3.525, 3.503], [5.253, 6.905, 8.805], [7.427, 7.703, 7.583], [0.499, 8.641, 6.63], [6.077, 2.472, 0.534], [5.197, 8.434, 6.731]], "Si": [[2.703, 8.786, 0.089], [6.065, 3.671, 1.914], [0.671, 1.108, 7.577], [8.8, 2.608, 2.5], [0.84, 7.202, 7.842], [1.809, 0.492, 2.478], [1.789, 8.576, 5.355], [2.947, 5.958, 1.398]]}}, "run_times": ["melt and quenches on learned NEPs in LAMMPS, and an anneal on PET-MAD-S 1.6, 6 runs (100 atoms): 3,194 to 3,347 s each on 4 vCPUs (Intel Xeon).", "r²SCAN+rVV10 relaxation in VASP, 6 runs (100 atoms): 292 to 1,314 s each on 16 vCPUs (AMD EPYC, Intel Xeon).", "r²SCAN response to a field in VASP, with no result, 2 runs: 2,661 to 3,892 s each on 16 vCPUs (AMD EPYC).", "r²SCAN+rVV10 elastic constants in VASP, 6 runs (100 atoms): 548 to 1,324 s each on 16 vCPUs (AMD EPYC, Intel Xeon).", "HSE06 levels in VASP, 4 runs (100 atoms): 46 to 59 s each on 16 vCPUs (AMD EPYC, Intel Xeon).", "r²SCAN optical spectrum in VASP, 4 runs (100 atoms): 218 to 269 s each on 16 vCPUs (AMD EPYC, Intel Xeon).", "r²SCAN response to a field in VASP, 2 runs (100 atoms): 374 to 901 s each on 16 vCPUs (AMD EPYC, Intel Xeon).", "r²SCAN+rVV10 force constants in VASP, 2 runs (100 atoms): 445 to 809 s each on 16 vCPUs (AMD EPYC, Intel Xeon)."]}